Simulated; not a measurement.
{"formula": "Ba2La4As3O2", "space_group": "I4/mmm", "property": "Bader charges", "method": {"name": "r²SCAN+rVV10, with Bader's analysis of the density", "program": "our DFT code", "known_error": "In our tests on over 100 crystals, our DFT code's and VASP's mean charges of an element differed by 0.01 e in the median, and by about 0.3 e at most, in perchlorates, where our DFT code's match a calculation with all the electrons."}, "notes": ["Sites are numbered by element in the order of the structure's list, and are given only where an element's atoms differ by 0.05 e or more.", "A Bader charge is not an oxidation state: in a salt it's usually smaller, and in an alloy it also counts how the atoms share the space.", "Our own script averages the atoms' charges, and gives any maximum of the density on a bond between two like atoms of a non-metal or metalloid to those atoms.", "Electrons between the atoms, as in an electride, count as an atom's unless the density has a maximum there."], "structure": {"cell": {"a": 4.835, "c": 25.589}, "sites": [["Ba", "4e", 0, 0, 0.3008], ["La", "8g", 0, 0.5, 0.077], ["As", "2a", 0, 0, 0], ["As", "4e", 0, 0, 0.1654], ["O", "4e", 0, 0, 0.4039]], "relaxed_in": "r²SCAN+rVV10", "starting_structure": "a calculated one from the Alexandria database"}, "values": {"mean_charges_e": {"Ba": 1.31, "La": 1.47, "As": -1.88, "O": -1.43}, "charges_of_unlike_sites_e": {"As1": -1.95, "As2": -1.85}, "mean_basin_volumes_Å3": {"Ba": 30.3, "La": 22.7, "As": 39.6, "O": 14.3}}, "ground_state": {"method": "r²SCAN+rVV10", "program": "our DFT code", "energy_above_hull_meV_per_atom": 39, "magnetic_order": "none"}, "run_times": {"this_property": ["Our DFT code, r²SCAN+rVV10 single point with Bader charges (11 atoms, 288 k-points): 48 s on 4 vCPUs (AMD EPYC)."]}}